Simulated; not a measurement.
{"formula": "CsAsH2", "space_group": "Pmmn", "property": "effective masses", "method": {"name": "r²SCAN+rVV10 without spin–orbit coupling or phonons, as the bare bands' conductivity masses, averaged over each edge's carriers at 300 K", "program": "The DFT code and BoltzTraP2 26.3.1", "known_error": "In our tests against HSE06 with spin–orbit coupling, r²SCAN's mean masses were 8% off for the electrons of 12 semiconductors and 13% off for the holes of nine, which were mostly too light."}, "notes": ["A carrier's mass is the harmonic mean over directions.", "The distance to the next band is the least at one k-point, among the states within 0.1 eV of the edge.", "Coordinates of k are in the reciprocal axes of the conventional cell.", "The remaining notes are on the crystal's structure and ground state.", "The gap in r²SCAN+rVV10 is typically 20 to 30% too narrow, by our tests."], "values": {"electron_mass_mₑ": 0.63, "electron_masses_by_direction_mₑ": {"along c": 0.44, "along a": 0.56, "along b": 1.3}, "electron_density_of_states_mass_mₑ": 1.2, "effective_density_of_conduction_states_at_300_K_per_cm3": 3.3e+19, "conduction_bottom_at": "zone-boundary point k = (0.5, 0.5, 0)", "distance_to_the_next_conduction_band_eV": 0.0, "hole_mass_mₑ": 0.72, "hole_masses_by_direction_mₑ": {"along b": 0.36, "along a": 1.1, "along c": 2.2}, "hole_density_of_states_mass_mₑ": 0.88, "effective_density_of_valence_states_at_300_K_per_cm3": 2.1e+19, "valence_top_at": "Γ", "distance_to_the_next_valence_band_eV": 0.17}, "structure": {"origin_choice": 2, "cell": {"a": 4.736, "b": 5.998, "c": 7.658}, "sites": [["Cs", "2a", 0.25, 0.25, 0.2453], ["As", "2a", 0.25, 0.25, 0.7644], ["H", "4f", 0.0182, 0.25, 0.6259]], "relaxed_in": "r²SCAN+rVV10", "starting_structure": "a calculated one from the Alexandria database"}, "ground_state": {"method": "r²SCAN+rVV10", "program": "dft", "energy_above_hull_meV_per_atom": 24, "magnetic_order": "none"}, "notes_on_the_results": {"notes": ["Two bands meet at the conduction bottom, to within 5 meV.", "The remaining notes are on the crystal's structure and ground state.", "The crystal's relaxation began in space group Pnma with 16 atoms in the primitive cell, and ended within 0.03 Å of the higher symmetry of space group Pmmn.", "The crystal lies 24 meV per atom above another structure of this formula, one from our own calculations in space group Amm2."]}, "run_times": {"this_property": ["r²SCAN+rVV10 single point with band energies (8 atoms, 54 k-points, bands at 54 k-points): 14 s on 4 vCPUs (Intel Xeon).", "r²SCAN+rVV10 single point with band energies, 5 runs (8 atoms, 54 k-points): from 5 s (bands at 248 k-points) to 14 s (bands at 320 k-points) on 16 vCPUs, summing to 40 s.", "BoltzTraP2, band interpolation and Boltzmann transport (8 atoms, 4 bands, 720 irreducible k-points): 27 s on 4 vCPUs (AMD EPYC).", "Together these used 13 vCPU-minutes."]}}